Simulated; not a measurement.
{"formula": "FeTe2", "space_group": "Pnnm", "property": "point defect", "of": {"defect": "Sb on Te's site"}, "method": {"name": "r²SCAN supercell at one k-point, searched from several starting structures in PBEsol, corrected for its size, and set against HSE06's band edges", "program": "VASP 6.6.1, with our DFT code for the band edges and the permittivity, and pydefect 0.10.1 for the correction", "known_error": "Twenty-four acceptors' levels were 0.26 eV from measured ones on average, and mostly too deep; formation energies were 0.5 eV off for Schottky and Frenkel pairs, nearly all in halides, and a like calculation of neutral oxygen vacancies was 0.8 eV off."}, "notes": ["Charges from +1 to −1 were calculated, in a supercell of 48 atoms whose images lie 10.5 Å apart. There, at one mean-value k-point, away from Γ, VASP relaxed eight defect structures with PBEsol, and then, with r²SCAN, the best at each charge that the defect held. A relaxation stops, often at its first step in the second functional, once it is predicted to gain under 4 meV more in the first or 8 meV in the second, and that gain is counted. One that runs out of steps may have up to 50 meV left. The size correction (after Kumagai and Oba) uses a static permittivity of 21 to 32 by axis.", "This method can miss carriers that trap themselves on low-spin Co in its oxides, so it may miss one on Fe here, and a shallow level may in truth be deep.", "Only the nearest neighbours are listed, so longer bonds may be left out. HSE06 may make the gap of a non-magnetic compound of Fe far too wide, as it does pyrite's by over 1 eV, so levels may lie nearer one edge or both than is given. The edges' error also passes into the formation energies of charged states, and of those with a shallow or localised carrier."], "caution": "The crystal's structure or ground state is in some doubt; see the notes after the results.", "structure": {"cell": {"a": 5.246, "b": 6.246, "c": 3.88}, "sites": [["Fe", "2a", 0, 0, 0], ["Te", "4g", 0.2241, 0.363, 0]], "relaxed_in": "r²SCAN", "starting_structure": "a calculated one from the Materials Project"}, "values": {"host_band_gap_eV": 1.09, "stable_charges": [0, -1], "transition_levels": [{"charges": "0/-1", "above_valence_band_eV": 0.01, "below_conduction_band_eV": 1.08, "kind": "shallow acceptor"}], "formation_energy_with_fermi_level_at_valence_band_top_eV": {"0": 0.96, "-1": 0.97}, "formation_energy_with_fermi_level_in_mid_gap_eV": 0.42, "growth_for_these_energies": {"favours_the_defect": "most", "chemical_potentials_from_elements_at_0_K_eV": {"Sb": -0.31, "Te": 0.0}, "in_equilibrium_with": ["the phases into which the crystal would decompose, in its place", "elemental Te", "solid Sb₂Te₃ from the Materials Project"]}}, "ground_state": {"method": "r²SCAN", "program": "our DFT code", "energy_above_hull_meV_per_atom": 25, "magnetic_order": "none"}, "notes_on_the_results": {"notes": ["Aligned by the mean electrostatic potential, HSE06's valence-band top lies 0.34 eV below r²SCAN's, and its conduction-band bottom 0.35 eV above r²SCAN's, whose gap is 0.40 eV with the supercell's settings. These values leave out spin–orbit coupling, which narrows the ground state's gap by 0.02 eV. Unless it is said below, a deep level stays put while those edges move, so its depth changes by that edge's shift.", "The level (0/−1) is shallow: no deeper state of its hole was found by a search that began in PBEsol, and a hydrogen-like model with a calculated band mass of 0.43 free-electron masses binds it by under 0.01 eV.", "At a charge of −1, it has 3 Fe at 2.59 Å and 1 Te at 2.88 Å, where Te had 3 Fe at 2.56 Å and 1 Te at 2.91 Å.", "These energies put the crystal 25 meV per atom above its competing phases of other formulas, which is within the functional's error, so it is taken as level with them, which narrows the chemical potentials' range or fixes them.", "With the Fermi level less than 0.12 eV below the conduction-band bottom its energy is below zero, so it would form until it had pushed the Fermi level back.", "The remaining notes are on the crystal's structure and ground state.", "In r²SCAN, a gap as narrow as this crystal's is often half the real one, or less."]}, "run_times": {"this_property": ["Our DFT code, r²SCAN single point (6 atoms, 72 k-points): 6 s on 4 vCPUs (AMD EPYC).", "Our DFT code, HSE06 single point with band energies (6 atoms, 175 k-points, bands at 8 k-points): 2.1 min on 16 vCPUs (AMD EPYC).", "Our DFT code, r²SCAN single point with band energies (6 atoms, 180 k-points, bands at 4 k-points): 8 s on 4 vCPUs (AMD EPYC).", "Our DFT code, r²SCAN DFPT Γ-point phonons, permittivity and Born charges with their ground state (6 atoms, 200 k-points, further k-points of its own for the field's response): 41 s on 16 vCPUs (AMD EPYC).", "pydefect, finite-size charge corrections, 7 runs: 2 to 3 s each on 4 vCPUs (AMD EPYC), summing to 17 s.", "Its runs, timed or not, include those on the perfect crystal, and any on an element, but not those behind its hull of competing phases."]}}